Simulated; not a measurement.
{"formula": "Mn2Pd6Au", "space_group": "Fmmm", "property": "Bader charges", "method": {"name": "r²SCAN, with Bader's analysis of the density", "program": "our DFT code", "known_error": "In our tests on over 100 crystals, our DFT code's and VASP's mean charges of an element differed by 0.01 e in the median, and by about 0.3 e at most, in perchlorates, where our DFT code's match a calculation with all the electrons."}, "notes": ["Sites are numbered by element in the order of the structure's list, and are given only where an element's atoms differ by 0.05 e or more.", "A Bader charge is not an oxidation state: in a salt it's usually smaller, and in an alloy it also counts how the atoms share the space.", "Our own script averages the atoms' charges, and gives any maximum of the density on a bond between two like atoms of a non-metal or metalloid to those atoms.", "Electrons between the atoms, as in an electride, count as an atom's unless the density has a maximum there.", "The values leave out spin–orbit coupling.", "The remaining notes are on the crystal's structure and ground state.", "r²SCAN can give a metal moments that are too large, or that the real one lacks, and can choose the wrong order."], "values": {"mean_charges_e": {"Mn": 0.94, "Pd": -0.24, "Au": -0.43}, "charges_of_unlike_sites_e": {"Pd1": -0.17, "Pd2": -0.27}, "mean_basin_volumes_Å3": {"Mn": 10.9, "Pd": 16.1, "Au": 17.8}}, "structure": {"cell": {"a": 4.012, "b": 11.347, "c": 11.969}, "sites": [["Mn", "8i", 0, 0, 0.3363], ["Pd", "8h", 0, 0.3328, 0], ["Pd", "16m", 0, 0.1622, 0.1702], ["Au", "4a", 0, 0, 0]], "relaxed_in": "r²SCAN", "starting_structure": "a calculated one from the Alexandria database"}, "ground_state": {"method": "r²SCAN", "program": "our DFT code", "energy_above_hull_meV_per_atom": 14, "magnetic_order": "antiferromagnetic"}, "run_times": {"this_property": ["Our DFT code, r²SCAN single point with Bader charges (9 atoms, 648 k-points, spin-polarised): 69 s on 16 vCPUs (AMD EPYC)."]}}